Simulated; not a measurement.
{"formula": "CaMn2Al9", "space_group": "P6/mmm", "property": "relaxed structure and formation energy", "method": {"name": "r²SCAN", "program": "dft", "known_error": "On magnetic metals in our tests, it missed measured formation enthalpies by 0.08 eV per atom and volumes by 2% on average. Its competing phases and elements may have used any of our builds. Put on one zero, their energies agreed within 0.13 meV per atom in nine of ten, but about one magnetic run in fifty ended in another state."}, "notes": ["A learned potential took the relaxation's first steps, and DFT finished it. No distortion of lower symmetry was looked for, except any that an order of spins or orbitals brings, so the crystal may be unstable against one.", "The hull is built from a list of measured and predicted phases of these elements, in the same method. Most of those were relaxed by a learned potential and then loosely by DFT, which in a few left the potential's cell as it was.", "In our tests the cohesive energies of 22 transition metals missed by 0.4 eV per atom on average, and a compound carries its elements' errors in proportion.", "The states at the Fermi level are averaged over about 0.1 eV.", "A label such as Al1 counts that element's sites, in the structure's order.", "The formation energy is relative to fcc Ca, antiferromagnetic δ-Mn (lower in r²SCAN than its usual form) and fcc Al.", "r²SCAN can give a metal moments that are too large, or that the real one lacks, and can choose the wrong order."], "structure": {"cell": {"a": 8.678, "c": 3.036}, "sites": [["Ca", "1a", 0, 0, 0], ["Mn", "2c", "1/3", "2/3", 0], ["Al", "3f", 0.5, 0, 0], ["Al", "6m", 0.1902, 0.3804, 0.5]], "relaxed_in": "r²SCAN", "before_relaxation": {"source": "a calculated one from the Alexandria database", "space_group": "P6/mmm", "cell": {"a": 8.369, "c": 3.371}, "sites": [["Ca", "1a", 0, 0, 0], ["Mn", "2c", "1/3", "2/3", 0], ["Al", "3f", 0.5, 0, 0], ["Al", "6m", 0.2012, 0.4024, 0.5]]}}, "values": {"formation_energy_eV_per_atom": -0.157, "energy_above_hull_meV_per_atom": 88, "cohesive_energy_eV_per_atom": 3.56, "band_gap_eV": 0.0, "states_at_fermi_level_per_eV_per_atom": 0.2, "unenhanced_sommerfeld_coefficient_mJ_per_K2_per_mol_of_atoms": 0.46, "density_g_per_cm3": 3.29, "volume_Å3_per_atom": 16.5, "magnetic_order": "antiferromagnetic", "kind_of_order_is_decided_in_this_method": true, "net_moment_μB_per_formula_unit": 0.0, "dimensions_of_bonding": 3, "is_polar": false, "nearest_neighbours_Å": {"Mn–Al": 2.51, "Ca–Ca": 3.04}, "neighbours": {"Ca": "2 Ca at 3.04 Å and 12 Al at 3.24 Å", "Mn": "9 Al (3 at 2.51 and 6 at 2.63 Å) and 2 Mn at 3.04 Å", "Al1": "2 Mn at 2.51 Å (180° apart) and 10 Al (8 at 2.80 and 2 at 3.04 Å) [cuboctahedron]", "Al2": "2 Mn at 2.63 Å, 8 Al (4 at 2.80, 2 at 2.86 and 2 at 3.04 Å) and 2 Ca at 3.24 Å [anticuboctahedron]"}, "lowest_mixture_of_other_formulas": [{"formula": "Mn3Al10", "space_group": "P6_3/mmc", "share_of_atoms": 0.722, "formation_energy_eV_per_atom": -0.214, "structure_is_from": "the Materials Project"}, {"formula": "CaAl2", "space_group": "Fd-3m", "share_of_atoms": 0.25, "formation_energy_eV_per_atom": -0.363, "structure_is_from": "the Materials Project"}, {"formula": "Al", "share_of_atoms": 0.028}], "energy_above_that_mixture_meV_per_atom": 88}, "notes_on_the_results": {"notes": ["Another structure of this formula, one built by analogy with a form of CaCo₂Al₉, in space group P6/mmm too, with much the same sites but 9% larger in volume, lies 7 meV per atom below the crystal. That structure has a formation energy of −0.164 eV per atom and 17.9 Å³ per atom, and is listed with 12 atoms in its primitive cell. On its own mesh of k-points, that structure's gap is zero in r²SCAN."]}, "run_times": {"relaxation_and_ground_state": ["The learned potential PET-OMat, first guess at the structure, which DFT may not use (12 atoms): 7 s on 4 vCPUs (Intel Xeon).", "r²SCAN single point, 11 runs (12 atoms): from 8 s (192 k-points, light settings) to 19 s (275 k-points, spin-polarised, light settings) on 4 vCPUs (AMD EPYC), summing to 2.3 min.", "r²SCAN single point, 19 runs (spin-polarised): from 4 s (24 atoms, 150 k-points, light settings) to 35 s (24 atoms, 288 k-points) on 16 vCPUs (AMD EPYC), summing to 3.9 min.", "r²SCAN relaxation, 11 runs (spin-polarised): from 12 s (12 atoms, 300 k-points, 4 steps) to 52 s (24 atoms, 288 k-points, 5 steps) on 16 vCPUs (AMD EPYC), summing to 4.4 min.", "r²SCAN single point with band energies (24 atoms, 288 k-points, bands at 142 k-points, spin-polarised): 38 s on 16 vCPUs (AMD EPYC).", "Together these used 2.5 vCPU-hours."]}}